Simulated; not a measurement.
{"formula": "Sr2ScTaO6", "space_group": "P2_1/c", "property": "band gap", "method": {"name": "HSE06, without phonons or spin–orbit coupling, but for the values that name the coupling", "program": "dft"}, "notes": ["The change that spin–orbit coupling makes to the gap is from HSE06 made self-consistent with it.", "Coordinates of k are in the reciprocal axes of the conventional cell."], "values": {"band_gap_eV": 5.12, "gap_type": "indirect", "valence_top_at": "zone-boundary point k = (0.5, 0.5, −0.5)", "conduction_bottom_at": "Γ", "least_direct_gap_eV": 5.15, "least_direct_gap_at": "Γ", "band_gap_with_spin_orbit_eV": 5.06, "least_direct_gap_with_spin_orbit_eV": 5.1}, "structure": {"cell": {"a": 5.703, "b": 5.704, "c": 9.862, "beta": 125.28}, "sites": [["Sr", "4e", 0.2539, 0.0201, 0.7499], ["Sc", "2a", 0, 0, 0], ["Ta", "2d", 0.5, 0, 0.5], ["O", "4e", 0.197, 0.0098, 0.2569], ["O", "4e", 0.2619, 0.7173, 0.0309], ["O", "4e", 0.3153, 0.2299, 0.0316]], "relaxed_in": "r²SCAN", "starting_structure": "a calculated one from the Materials Project"}, "ground_state": {"method": "r²SCAN", "program": "dft", "energy_above_hull_meV_per_atom": 0, "band_gap_eV": 4.03, "band_gap_with_spin_orbit_eV": 3.97, "magnetic_order": "none"}, "notes_on_the_results": {"on_the_method": {"known_error": "In our tests on 35 oxides of early transition metals to which it gave over 4 eV, HSE06's gap was always wider than the measured one, mostly an edge of absorption, by 1.0 eV on average."}}, "run_times": {"this_property": ["HSE06 single point with band energies, 2 runs (20 atoms): 14 s (18 k-points, bands at 1 k-point) and 20 s (24 k-points, bands at 6 k-points) on 16 vCPUs.", "HSE06+SOC single point with band energies (20 atoms, 18 k-points, bands at 1 k-point): 5.5 min on 16 vCPUs (AMD EPYC 7R43).", "Together these used 98 vCPU-minutes."]}}